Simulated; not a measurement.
{"material": "amorphous SiO₂/largely crystalline HfO₂ with an oxide layer of 75% Tc and 25% Nb", "family": "dipole layers between amorphous silica and largely crystalline hafnia", "design": {"dopant": "Nb", "codopant": "Tc", "share": 75}, "added_cations_1e14_per_cm2": {"Nb": 1.81, "Tc": 5.44}, "method": "Learned potentials made this structure. NEP89 quenched the two films, and PET-MAD relaxed them, and then, with every mass set to 25 u, melted the middle of the stack at 5000 K, held it at 3200 K for 4.5 ps, cooled it to 1400 K in 9 ps and then to 100 K, and relaxed it. r²SCAN at 500 eV (PAW, Γ point, dipole correction) then relaxed it for up to 12 steps, towards 0.12 eV/Å. Atoms tagged 0 stayed where the potentials put them, and those tagged 2 moved as one body. The undoped stacks' and crystalline oxides' values were calculated beforehand in the DFT code, with the same PAW files. A threshold shift is the vacuum step of a blank, which is the same stack with a layer of HfO₂, less this stack's. In trials with Tc alone, no chain of bonds joined the silica to the hafnia in 8 of 11 cells. The shift of such a cell is that of two separate faces with the oxide between them, and not of a bonded gate stack.", "check_against_measurements": "This method missed its check: for six elements, differences between mean shifts were 0.32 V off, where 0.25 was allowed and predicting no change gives 0.44. That supports a large change's direction, and not its size. The other quantities are unchecked. No measured shift was compared for Nb. No measured shift was compared for Tc.", "limits": "There is no silicon channel, gate metal or fixed charge, and the layer was put at the interface by hand. The potentials have no explicit long-range electrostatics. PET-MAD's energies favour large dipoles more than r²SCAN's do, so it probably exaggerates differences between layers. The slab's free faces can set its gap. The melt's height is fixed by an assumed volume for each oxide, which the added thickness mostly repeats.", "note": "This is one small glass. Its step scatters from glass to glass by 0.6 to 1.2 V, depending on the layer, so only the mean of many is a prediction. A state's shares are as the DFT code divides it among the atoms, and another division would give other shares.", "zero_of_the_shifts": "The blank only adds HfO₂ to HfO₂, which should shift nothing, yet its vacuum step lies 0.26 ± 0.05 V from that of the stack with no layer, for an unknown cause. So the zero of these shifts is unsure by about that much, and those from the blank were mostly more negative than the measured ones.", "r2SCAN": {"vacuum_step_hafnia_less_silica_eV": -1.676, "slab_gap_eV": 1.091, "highest_filled_state_shares": {"O": 0.94, "Si": 0.0, "Hf": 0.05, "Tc": 0.0, "Nb": 0.0}, "lowest_empty_state_shares": {"O": 0.5, "Si": 0.0, "Hf": 0.02, "Tc": 0.48, "Nb": 0.0}, "threshold_shift_V": 0.708, "largest_force_left_eV_per_angstrom": 0.202, "dopants": {"Nb": {"effective_coordination_number": 4.97, "oxygen_bond_angstrom": 1.947, "share_of_its_oxygens_on_Si": 0.0, "share_of_its_oxygens_on_Hf": 0.67}, "Tc": {"effective_coordination_number": 4.0, "oxygen_bond_angstrom": 1.726, "share_of_its_oxygens_on_Si": 0.0, "share_of_its_oxygens_on_Hf": 0.38}}, "Si_O_Si_bridges": 48, "oxygens_on_one_Si": 0, "O_O_bonds": 0}, "structure_from_the_learned_potentials": {"cell_angstrom": [10.5, 10.5, 32.0], "elements": "O O O Si O O Si O O Si Si Si O O Si Si O Si O Si O Si Si Si O O Si O Si O O O Si Si O O Si O O Si O O Si O O O O O O O O O O Si O Si Si O O Si O O O O O O O O Si O O O O Hf Hf O O O O O O O O Hf Hf O O Hf O O O Hf O O O O Hf Hf O O O O Hf O Hf O O O Hf O Hf Hf O O O O O Hf Hf Hf O O O Hf Hf O O Hf O Hf O O O Hf O Hf O O O O Hf O Hf O Tc O Nb O O O O O O Tc O O O O O O Tc Nb O O O O O O O Tc O O O O O Tc Tc O", "tags": "0110111100111100010000100000110111010111101111010000110011100111100010102121122122212112121111111122221112222122121112211221221112222211211222111111111111111111111111111111111111", "positions_angstrom": [[9.99, 1.163, 5.485], [6.494, 1.426, 10.716], [1.235, 4.887, 19.054], [6.334, 0.602, 7.275], [10.072, 8.281, 9.454], [7.742, 5.291, 12.518], [8.245, 3.865, 11.961], [0.411, 9.327, 11.556], [8.33, 4.993, 7.978], [7.31, 4.896, 9.242], [0.035, 1.696, 9.374], [4.147, 8.534, 9.864], [8.267, 9.787, 10.833], [0.736, 2.697, 10.416], [10.016, 8.405, 7.866], [2.273, 7.023, 7.095], [2.165, 5.665, 6.197], [7.53, 6.642, 11.663], [5.89, 4.426, 8.561], [10.462, 2.546, 6.274], [2.137, 4.033, 8.267], [7.879, 7.685, 6.052], [3.669, 4.393, 11.955], [8.198, 4.75, 6.361], [9.816, 9.944, 7.365], [5.176, 10.099, 6.723], [4.969, 8.501, 6.945], [7.59, 0.715, 6.257], [5.937, 2.046, 12.114], [7.164, 6.279, 10.097], [8.616, 7.689, 7.489], [4.81, 3.232, 12.097], [0.788, 3.941, 11.428], [9.526, 8.75, 10.908], [2.608, 6.528, 8.62], [7.914, 3.862, 10.35], [9.007, 10.452, 6.04], [2.139, 3.93, 12.37], [3.572, 4.692, 10.36], [7.665, 0.556, 10.015], [2.704, 0.09, 11.822], [3.49, 7.952, 6.501], [4.673, 7.223, 12.327], [8.903, 7.501, 11.718], [8.985, 1.452, 9.757], [5.168, 0.764, 12.83], [8.546, 9.016, 5.288], [9.865, 3.862, 12.22], [6.987, 0.029, 8.64], [0.841, 7.789, 7.144], [8.214, 6.169, 5.518], [1.482, 3.083, 5.914], [4.194, 7.222, 10.786], [4.236, 10.09, 12.171], [6.249, 7.796, 6.207], [5.566, 3.624, 7.162], [2.33, 5.151, 9.434], [6.287, 7.371, 12.388], [0.979, 0.399, 9.575], [2.477, 4.132, 6.682], [10.492, 2.224, 7.857], [7.337, 2.711, 12.696], [4.891, 9.711, 10.716], [2.585, 8.993, 9.755], [4.131, 5.744, 12.802], [5.664, 2.043, 7.475], [4.088, 3.887, 6.534], [4.992, 8.235, 8.534], [1.669, 9.965, 10.707], [6.736, 4.058, 6.114], [1.018, 5.229, 10.416], [9.41, 3.754, 5.931], [3.583, 0.342, 24.698], [9.075, 0.305, 22.62], [2.17, 5.598, 25.183], [5.316, 0.374, 21.088], [2.359, 9.034, 23.03], [8.791, 2.1, 26.662], [8.793, 9.096, 26.664], [2.542, 5.637, 23.124], [1.055, 0.349, 24.898], [6.306, 3.85, 24.898], [0.733, 9.1, 26.71], [6.467, 5.511, 21.432], [10.087, 0.348, 26.29], [9.836, 9.256, 18.589], [3.584, 5.64, 20.934], [2.171, 9.098, 25.183], [7.661, 2.033, 23.054], [8.792, 5.6, 26.665], [6.256, 5.23, 19.056], [9.16, 3.828, 22.549], [7.852, 0.604, 20.948], [4.69, 9.064, 18.895], [7.75, 5.581, 23.077], [2.153, 5.765, 15.945], [3.879, 7.228, 22.559], [6.363, 2.169, 21.441], [8.834, 7.343, 24.705], [3.541, 9.096, 26.656], [8.835, 0.344, 24.707], [0.733, 2.099, 26.711], [1.25, 9.189, 21.318], [5.106, 5.596, 22.977], [9.917, 3.802, 18.761], [6.307, 0.351, 24.897], [3.582, 3.846, 24.7], [1.054, 3.848, 24.895], [4.834, 7.348, 26.285], [7.757, 8.874, 19.834], [7.423, 9.1, 25.19], [2.169, 2.1, 25.182], [4.88, 9.079, 22.838], [5.981, 2.099, 26.711], [5.273, 3.846, 21.16], [6.241, 2.355, 19.123], [10.221, 2.029, 22.872], [4.834, 0.348, 26.283], [10.087, 3.848, 26.289], [1.172, 2.009, 21.454], [2.386, 2.196, 23.068], [1.056, 7.348, 24.897], [6.308, 7.35, 24.9], [3.752, 3.992, 22.593], [4.834, 3.848, 26.284], [5.981, 5.598, 26.712], [0.989, 7.954, 14.796], [6.378, 9.175, 21.371], [10.293, 5.462, 22.639], [7.421, 2.1, 25.189], [3.54, 2.097, 26.653], [3.542, 5.6, 26.654], [0.734, 5.597, 26.709], [10.087, 7.348, 26.289], [10.204, 9.04, 22.728], [9.314, 7.112, 22.606], [3.584, 7.344, 24.698], [4.896, 2.117, 22.868], [10.386, 0.306, 20.861], [8.832, 3.847, 24.707], [7.422, 5.599, 25.192], [5.981, 9.101, 26.711], [3.87, 0.351, 22.619], [3.273, 6.496, 18.668], [3.199, 8.307, 18.901], [0.022, 7.62, 20.615], [8.829, 0.136, 19.245], [8.09, 3.733, 17.617], [2.838, 8.334, 16.97], [7.644, 9.186, 22.937], [0.848, 0.43, 16.57], [2.94, 8.019, 20.777], [9.378, 1.788, 18.715], [1.54, 7.302, 16.241], [0.27, 7.176, 17.388], [1.327, 2.237, 14.572], [5.579, 3.76, 16.699], [8.174, 6.767, 20.957], [7.496, 10.498, 17.693], [0.453, 3.257, 17.105], [6.438, 3.772, 18.133], [9.122, 7.45, 19.329], [8.347, 9.236, 15.296], [3.863, 3.836, 18.556], [2.533, 3.454, 20.842], [10.35, 3.364, 20.679], [5.766, 8.894, 16.09], [5.576, 7.347, 21.149], [9.183, 5.672, 18.845], [0.343, 1.898, 15.894], [9.248, 1.736, 15.365], [7.765, 3.813, 21.103], [4.15, 8.648, 12.995], [7.825, 7.641, 17.505], [1.826, 9.354, 19.112], [7.345, 9.066, 16.624], [2.904, 4.809, 19.533], [2.436, 0.412, 21.176]]}, "structure_after_r2SCAN": {"cell_angstrom": [10.5, 10.5, 32.0], "elements": "O O O Si O O Si O O Si Si Si O O Si Si O Si O Si O Si Si Si O O Si O Si O O O Si Si O O Si O O Si O O Si O O O O O O O O O O Si O Si Si O O Si O O O O O O O O Si O O O O Hf Hf O O O O O O O O Hf Hf O O Hf O O O Hf O O O O Hf Hf O O O O Hf O Hf O O O Hf O Hf Hf O O O O O Hf Hf Hf O O O Hf Hf O O Hf O Hf O O O Hf O Hf O O O O Hf O Hf O Tc O Nb O O O O O O Tc O O O O O O Tc Nb O O O O O O O Tc O O O O O Tc Tc O", "tags": "0110111100111100010000100000110111010111101111010000110011100111100010102121122122212112121111111122221112222122121112211221221112222211211222111111111111111111111111111111111111", "positions_angstrom": [[9.99, 1.163, 5.485], [6.515, 1.412, 10.725], [0.94, 3.477, 18.749], [6.334, 0.602, 7.275], [10.086, 8.276, 9.452], [7.759, 5.284, 12.524], [8.247, 3.856, 11.954], [0.419, 9.32, 11.556], [8.33, 4.993, 7.978], [7.31, 4.896, 9.242], [0.042, 1.686, 9.368], [4.154, 8.524, 9.866], [8.274, 9.768, 10.826], [0.742, 2.691, 10.406], [10.016, 8.405, 7.866], [2.273, 7.023, 7.095], [2.165, 5.665, 6.197], [7.543, 6.634, 11.66], [5.89, 4.426, 8.561], [10.462, 2.546, 6.274], [2.137, 4.033, 8.267], [7.879, 7.685, 6.052], [3.671, 4.381, 11.945], [8.198, 4.75, 6.361], [9.816, 9.944, 7.365], [5.176, 10.099, 6.723], [4.969, 8.501, 6.945], [7.59, 0.715, 6.257], [5.944, 2.04, 12.108], [7.166, 6.272, 10.103], [8.616, 7.689, 7.489], [4.824, 3.232, 12.068], [0.789, 3.93, 11.42], [9.536, 8.739, 10.902], [2.608, 6.528, 8.62], [7.91, 3.856, 10.35], [9.007, 10.452, 6.04], [2.142, 3.906, 12.364], [3.566, 4.694, 10.358], [7.678, 0.54, 10.01], [2.716, 0.084, 11.802], [3.49, 7.952, 6.501], [4.677, 7.213, 12.329], [8.919, 7.483, 11.704], [8.997, 1.439, 9.762], [5.166, 0.765, 12.822], [8.546, 9.016, 5.288], [9.867, 3.838, 12.216], [6.987, 0.029, 8.64], [0.841, 7.789, 7.144], [8.214, 6.169, 5.518], [1.482, 3.083, 5.914], [4.209, 7.211, 10.786], [4.241, 10.085, 12.161], [6.249, 7.796, 6.207], [5.566, 3.624, 7.162], [2.326, 5.151, 9.429], [6.292, 7.351, 12.382], [0.991, 0.392, 9.57], [2.477, 4.132, 6.682], [10.492, 2.224, 7.857], [7.338, 2.709, 12.706], [4.903, 9.698, 10.716], [2.592, 8.976, 9.76], [4.116, 5.734, 12.807], [5.664, 2.043, 7.475], [4.088, 3.887, 6.534], [4.992, 8.235, 8.534], [1.676, 9.954, 10.7], [6.736, 4.058, 6.114], [1.016, 5.223, 10.418], [9.41, 3.754, 5.931], [3.462, -1.326, 24.053], [8.951, -1.324, 21.986], [2.05, 3.93, 24.538], [5.219, -1.324, 20.464], [2.249, 7.332, 22.368], [8.671, 0.432, 26.017], [8.672, 7.428, 26.018], [2.428, 3.943, 22.428], [0.935, -1.319, 24.252], [6.186, 2.182, 24.253], [0.613, 7.432, 26.064], [6.32, 3.88, 20.754], [9.966, -1.32, 25.645], [9.699, 7.732, 17.979], [3.538, 4.03, 20.145], [2.051, 7.43, 24.538], [7.538, 0.416, 22.389], [8.672, 3.932, 26.02], [5.967, 3.555, 18.419], [9.028, 2.215, 21.911], [7.742, -1.028, 20.313], [4.503, 7.401, 18.171], [7.606, 3.896, 22.4], [1.931, 4.184, 15.356], [3.721, 5.581, 21.906], [6.236, 0.493, 20.788], [8.714, 5.675, 24.06], [3.421, 7.428, 26.011], [8.714, -1.324, 24.062], [0.612, 0.432, 26.066], [1.091, 7.551, 20.678], [4.967, 3.954, 22.304], [9.591, 2.286, 18.311], [6.187, -1.317, 24.252], [3.461, 2.178, 24.054], [0.933, 2.18, 24.25], [4.714, 5.68, 25.639], [7.517, 7.333, 19.061], [7.302, 7.432, 24.545], [2.049, 0.432, 24.537], [4.778, 7.397, 22.218], [5.86, 0.431, 26.066], [5.161, 2.18, 20.56], [6.031, 0.703, 18.495], [10.096, 0.383, 22.278], [4.714, -1.32, 25.638], [9.966, 2.18, 25.644], [1.019, 0.334, 20.858], [2.274, 0.559, 22.423], [0.936, 5.68, 24.252], [6.187, 5.682, 24.254], [3.659, 2.308, 21.989], [4.714, 2.18, 25.639], [5.861, 3.93, 26.067], [0.662, 6.294, 14.179], [6.262, 7.459, 20.745], [10.13, 3.872, 21.973], [7.301, 0.432, 24.544], [3.419, 0.429, 26.008], [3.421, 3.932, 26.009], [0.614, 3.93, 26.064], [9.966, 5.68, 25.644], [10.101, 7.419, 22.117], [9.148, 5.521, 21.968], [3.463, 5.676, 24.053], [4.787, 0.428, 22.23], [10.262, -1.311, 20.256], [8.711, 2.179, 24.062], [7.301, 3.931, 24.546], [5.861, 7.433, 26.066], [3.767, -1.337, 21.98], [3.001, 4.945, 17.951], [2.978, 6.702, 18.213], [-0.199, 6.052, 19.953], [8.629, -1.418, 18.568], [7.878, 2.138, 16.998], [2.562, 6.808, 16.274], [7.546, 7.516, 22.294], [0.891, -0.738, 16.008], [2.767, 6.38, 20.081], [9.197, 0.26, 18.167], [1.275, 5.703, 15.622], [0.058, 5.589, 16.838], [1.303, 1.269, 14.156], [5.336, 2.058, 16.076], [7.912, 5.333, 20.362], [7.397, 8.968, 16.95], [0.216, 1.978, 16.689], [6.222, 2.115, 17.486], [8.893, 5.943, 18.663], [8.295, 7.743, 14.567], [3.342, 2.325, 17.705], [2.429, 1.767, 20.163], [10.272, 1.767, 20.138], [5.705, 7.359, 15.307], [5.367, 5.696, 20.483], [8.853, 4.14, 18.301], [0.288, 0.708, 15.372], [9.248, 0.445, 14.742], [7.704, 2.2, 20.348], [4.157, 8.644, 12.986], [7.748, 6.112, 16.757], [1.688, 7.826, 18.463], [7.273, 7.537, 15.869], [2.613, 3.153, 18.961], [2.307, -1.25, 20.574]]}, "run_times": ["melt and quench of 2 cells with the learned potential PET-MAD, 64 runs (178 atoms): 2,289 to 5,426 s each on 4 vCPUs (AMD EPYC, Intel Xeon).", "r²SCAN relaxation, 127 runs (178 atoms): 216 to 880 s each on 16 vCPUs (AMD EPYC, Intel Xeon).", "HSE06 single point, 4 runs (178 atoms): 954 to 1,669 s each on 16 vCPUs (AMD EPYC, Intel Xeon)."]}